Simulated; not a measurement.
{"formula": "Sr3Ce2PaN6", "space_group": "C2/m", "property": "a calculation that gave no result", "of": {"calculation": "the phonons' Boltzmann equation", "settings": {"functional": "r2SCAN", "temperature": 300, "grain": 100}}, "method": {"name": "the phonons' Boltzmann equation, for the crystal as relaxed in r²SCAN", "program": "dft"}, "notes": ["The remaining notes are on the crystal's structure and ground state.", "Few compounds of Pa have been made, so a missing competing phase is likelier than usual.", "r²SCAN leaves the 4f electron of trivalent Ce at the Fermi level, which can make an insulator a metal. A partly filled 4f shell has several states in r²SCAN, and a calculation can end in one that is up to 0.1 eV per atom above the lowest.", "r²SCAN can give a metal moments that are too large, or that the real one lacks, and can choose the wrong order."], "caution": "The crystal's structure or ground state is in some doubt; see the notes after the results.", "structure": {"cell": {"a": 6.313, "b": 10.931, "c": 6.358, "beta": 109.35}, "sites": [["Sr", "2a", 0, 0, 0], ["Sr", "4g", 0, 0.3331, 0], ["Ce", "4h", 0, 0.1666, 0.5], ["Pa", "2d", 0, 0.5, 0.5], ["N", "4i", 0.2522, 0, 0.7058], ["N", "8j", 0.2271, 0.3418, 0.7068]], "relaxed_in": "r²SCAN", "starting_structure": "a calculated one from the Alexandria database"}, "ground_state": {"method": "r²SCAN", "program": "dft", "energy_above_hull_meV_per_atom": 0, "magnetic_order": "ferromagnetic", "kind_of_order_is_decided_in_this_method": false}, "notes_on_the_results": {"notes": ["The conductivity isn't settled, since in 1 of the first 2 pairs of displaced supercells the electrons settled with other magnetic moments than the crystal's at rest. The supercells have other k-points and another smearing than the ground state, which can change a metal's moments too.", "The remaining notes are on the crystal's structure and ground state.", "The magnetic order is undecided, since the lowest states are too close to rank with confidence.", "The ground state's Fermi level lies about 0.2 eV above a gap of about 1.2 eV, with 1 electron between them for every 12 atoms. DFT can miss strong correlation in the 5f bands of protactinium, so the real states at the Fermi level may be quite different."]}, "run_times": {"this_calculation": ["Drawing of randomly displaced supercells: 1 s on 4 vCPUs (AMD EPYC).", "r²SCAN single point, 4 runs (spin-polarised): from 25 s (36 atoms, 32 k-points) to 2.2 min (60 atoms, 16 k-points) on 16 vCPUs, summing to 6.0 min.", "Together these used 96 vCPU-minutes."]}}